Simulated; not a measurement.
{"formula": "CoFe(PO4)2", "space_group": "P2_1/m", "property": "effective masses", "method": {"name": "r²SCAN+U without spin–orbit coupling or phonons, as the bare bands' conductivity masses, averaged over each edge's carriers at 300 K", "program": "The DFT code and BoltzTraP2 26.3.1"}, "notes": ["A carrier's mass is the harmonic mean over directions.", "The distance to the next band is the least at one k-point, among the states within 0.1 eV of the edge.", "The moments are held in their order, which a real crystal may have lost at 300 K. Another order, even of nearly the same energy, can halve or double a heavy mass.", "Values are capped at 50 mₑ. A heavier mass is only rough, and the interpolation's noise can make it far too light.", "These masses can depend strongly on the U, and with the same U two codes differed by a quarter in one of our tests. Real carriers in such a crystal may hop as small polarons, which are left out.", "The remaining notes are on the crystal's structure and ground state.", "In our tests on oxides, the gap in r²SCAN with a U missed measured ones by 0.5 eV on average, and was about as often too wide as too narrow.", "r²SCAN+U can choose the wrong magnetic order, or give one to a crystal that really has none."], "caution": "Some of these results are doubtful; see the notes after them.", "values": {"electron_mass_mₑ": 21, "electron_masses_by_direction_mₑ": {"along a": 11, "along b": 20, "along c": "over 50"}, "electron_density_of_states_mass_mₑ": 10, "effective_density_of_conduction_states_at_300_K_per_cm3": 8e+20, "distance_to_the_next_conduction_band_of_its_spin_eV": 0.0, "hole_mass_mₑ": 7.4, "hole_masses_by_direction_mₑ": {"along b": 2.7, "along a": 29, "along c": "over 50"}, "hole_density_of_states_mass_mₑ": 6.0, "effective_density_of_valence_states_at_300_K_per_cm3": 3.7e+20, "distance_to_the_next_valence_band_of_its_spin_eV": 0.01}, "structure": {"cell": {"a": 4.807, "b": 5.821, "c": 9.728, "beta": 91.1}, "sites": [["Co", "2e", 0.0424, 0.25, 0.2274], ["Fe", "2e", 0.4467, 0.25, 0.7289], ["P", "2e", 0.6033, 0.25, 0.4051], ["P", "2e", 0.8929, 0.25, 0.9078], ["O", "2e", 0.2019, 0.25, 0.883], ["O", "2e", 0.2896, 0.25, 0.3759], ["O", "2e", 0.656, 0.25, 0.5587], ["O", "2e", 0.8437, 0.25, 0.0632], ["O", "4f", 0.2604, 0.5449, 0.163], ["O", "4f", 0.2507, 0.544, 0.6671]], "relaxed_in": "r²SCAN+U (U = 2.3 eV on Co and 2.5 eV on Fe)", "starting_structure": "a calculated one from the Materials Project"}, "ground_state": {"method": "r²SCAN+U", "program": "dft", "energy_above_hull_meV_per_atom": 31, "magnetic_order": "antiferromagnetic", "kind_of_order_is_decided_in_this_method": false}, "notes_on_the_results": {"notes": ["Electrons: 11.0 mₑ along a, 20.3 along b and over 1500 along c, with a harmonic mean of 21.3. Their density-of-states mass, with all bands and valleys, is 10.1 mₑ. At the edge's own wavevector, the next band of its spin lies 0.19 eV higher. Among the states within 0.1 eV of the edge, that vertical distance falls to zero.", "Holes: 2.72 mₑ along b, 29.2 along a and 350 along c, with a harmonic mean of 7.41. Their density-of-states mass, with all bands and valleys, is 6.05 mₑ. At the edge's own wavevector, the next band of its spin lies 0.15 eV lower. Among the states within 0.1 eV of the edge, that vertical distance falls to about 0.01 eV.", "The gap of these bands, 1.58 eV, is well under HSE06's, 2.83, but HSE06 can overstate the gaps of such compounds, so either may be the nearer.", "The magnetic cell is twice as large as the crystal's primitive cell. That folds the bands, so the next band can be the same one, brought from another wavevector.", "A check of the slopes at some points suggests that the interpolation makes the electrons about 12% too heavy."], "on_the_method": {"known_error": "We have no test on magnets or on bands as narrow as its electrons' and holes', whose masses depend strongly on the functional and the U, and whose real carriers often hop as small polarons."}}, "run_times": {"this_property": ["r²SCAN+U single point with band energies, 7 runs (48 atoms, 84 k-points, spin-polarised): from 27 s (bands at 1 k-point) to 2.6 min (bands at 160 k-points) on 16 vCPUs (AMD EPYC), summing to 14 min.", "BoltzTraP2, band interpolation and Boltzmann transport (48 atoms, 30 bands, 162 irreducible k-points): 7 s on 4 vCPUs (AMD EPYC).", "Together these used 3.6 vCPU-hours."]}}